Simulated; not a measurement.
{"formula": "KCaMoF6", "space_group": "P-31c", "property": "effective masses", "method": {"name": "r²SCAN+U without spin–orbit coupling or phonons, as the bare bands' conductivity masses, averaged over each edge's carriers at 300 K", "program": "The DFT code and BoltzTraP2 26.3.1"}, "notes": ["A carrier's mass is the harmonic mean over directions.", "The distance to the next band is the least at one k-point, among the states within 0.1 eV of the edge.", "A density-of-states mass is that of one band with both spins which would hold as many carriers.", "The moments are held in their order, which a real crystal may have lost at 300 K. Another order, even of nearly the same energy, can halve or double a heavy mass.", "Values are capped at 50 mₑ. A heavier mass is only rough, and the interpolation's noise can make it far too light.", "These masses can depend strongly on the U, and with the same U two codes differed by a quarter in one of our tests. Real carriers in such a crystal may hop as small polarons, which are left out.", "The remaining notes are on the crystal's structure and ground state.", "The gap in r²SCAN+U may be too narrow, but a U on Mo or W can also open a gap in a crystal that is really a metal.", "r²SCAN+U can choose the wrong magnetic order, or give one to a crystal that really has none."], "caution": "Some of these results are doubtful; see the notes after them.", "values": {"electron_mass_mₑ": 0.62, "electron_masses_by_direction_mₑ": {"in the ab plane": 0.62, "along c": 0.61}, "electron_density_of_states_mass_mₑ": 0.39, "effective_density_of_conduction_states_at_300_K_per_cm3": 6e+18, "conduction_bottom_at": "Γ", "distance_to_the_next_conduction_band_of_its_spin_eV": 0.79, "distance_to_the_conduction_bottom_of_the_other_spin_eV": 0.21, "hole_mass_mₑ": "over 50", "hole_masses_by_direction_mₑ": {"in the ab plane": "over 50", "along c": "over 50"}, "hole_density_of_states_mass_mₑ": 24, "effective_density_of_valence_states_at_300_K_per_cm3": 2.9e+21, "valence_top_at": "Γ", "distance_to_the_next_valence_band_of_its_spin_eV": 0.0, "distance_to_the_valence_top_of_the_other_spin_eV": "over 3"}, "structure": {"cell": {"a": 5.871, "c": 10.627}, "sites": [["K", "2b", 0, 0, 0], ["Ca", "2c", "1/3", "2/3", 0.25], ["Mo", "2d", "2/3", "1/3", 0.25], ["F", "12i", 0.0243, 0.377, 0.6471]], "relaxed_in": "r²SCAN+U (U = 2.7 eV on Mo)", "starting_structure": "a calculated one from the Alexandria database"}, "ground_state": {"method": "r²SCAN+U", "program": "dft", "energy_above_hull_meV_per_atom": 43, "magnetic_order": "ferromagnetic", "kind_of_order_is_decided_in_this_method": false}, "notes_on_the_results": {"notes": ["Holes, whose edge lies at Γ: 59 mₑ in the ab plane and 150 along c, with a harmonic mean of 74. Their density-of-states mass, that of one band with both spins which would hold as many carriers as all their valleys do, is 23.7 mₑ. Two bands of one spin meet at the edge, to within 5 meV. The other spin's edge lies about 3.16 eV lower.", "A check of the slopes at some points suggests that the interpolation makes the holes about 10% too heavy.", "The remaining notes are on the crystal's structure and ground state.", "The magnetic order is undecided, since the lowest states are too close to rank with confidence.", "The gap depends on the order: in r²SCAN+U and on the same k-points, another state, with opposed spins and no net moment, has a gap that is 0.12 eV wider."], "on_the_method": {"known_error": "We have no test on magnets or on bands as narrow as its holes', whose masses depend strongly on the functional and the U, and whose real carriers often hop as small polarons."}}, "run_times": {"this_property": ["r²SCAN+U single point with band energies, 5 runs (18 atoms, 150 k-points, spin-polarised): from 17 s (bands at 28 k-points) to 88 s (bands at 320 k-points) on 16 vCPUs, summing to 3.2 min.", "BoltzTraP2, band interpolation and Boltzmann transport (18 atoms, 8 bands, 107 irreducible k-points): 6 s on 4 vCPUs (AMD EPYC).", "Together these used 52 vCPU-minutes."]}}